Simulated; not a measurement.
{"formula": "CsCaTiCl6", "space_group": "C2", "property": "refractive index and optical absorption", "method": {"name": "r²SCAN+U+rVV10 by independent particles, moved to HSE06's gap, without excitons, local fields, phonons or spin–orbit coupling", "program": "dft", "known_error": "We have no test on magnets, and in our tests on 54 other crystals with direct gaps over 1.2 eV, it missed the refractive index measured below the gap by 3% on average."}, "notes": ["In a magnet one shift for all transitions is crude, and those within an ion's own shell, which colour many such crystals, are missing.", "The onsets share the error of HSE06's gap. In our tests on 44 magnetic insulators of 3d metals, HSE06 missed the measured gap, mostly an edge of absorption, by 0.7 eV on average, and was usually too wide.", "Coordinates of k are in the reciprocal axes of the conventional cell.", "The remaining notes are on the crystal's structure and ground state.", "The crystal's structure is within 0.1 Å of space group P312.", "In our tests on five chlorides and bromides, the gap in r²SCAN with a U was up to 1.5 eV too narrow.", "r²SCAN+U+rVV10 can choose the wrong magnetic order, or give one to a crystal that really has none.", "A U can give moments to a compound with one d electron that really has none, as it does the metal SrVO₃, and VO₂, whose ions really pair.", "With a U, an order of the d orbitals can distort a crystal far more than it really does."], "caution": "Some of these results are doubtful; see the notes after them.", "values": {"refractive_index_at_long_wavelengths": 1.65, "electronic_permittivity": 2.71, "refractive_index_at_589_nm": 1.67, "refractive_index_at_589_nm_by_polarisation": {"at 36° from c": 1.66, "at 37° from a": 1.68, "along b": 1.69}, "birefringence_at_long_wavelengths": 0.018, "birefringence_at_589_nm": 0.022, "abbe_number": 30, "onset_of_direct_absorption_at_1_per_μm_eV": 4.75, "onset_above_band_gap_eV": 1.96, "onset_of_direct_absorption_at_10_per_μm_eV": 4.84, "direct_absorption_at_589_nm_per_μm": 0, "efficiency_of_an_ideal_solar_cell_0.5_μm_thick_by_direct_absorption_percent": 1.0}, "structure": {"cell": {"a": 6.774, "b": 11.6, "c": 7.604, "beta": 90.42}, "sites": [["Cs", "2a", 0, 0, 0], ["Ca", "2b", 0, 0.6684, 0.5], ["Ti", "2b", 0, 0.3325, 0.5], ["Cl", "4c", 0.1337, 0.4854, 0.6885], ["Cl", "4c", 0.163, 0.1932, 0.6902], ["Cl", "4c", 0.2068, 0.8252, 0.6894]], "relaxed_in": "r²SCAN+U+rVV10 (U = 1.4 eV on Ti)", "starting_structure": "a calculated one from the Alexandria database"}, "ground_state": {"method": "r²SCAN+U+rVV10", "program": "dft", "energy_above_hull_meV_per_atom": 51, "magnetic_order": "ferromagnetic", "kind_of_order_is_decided_in_this_method": false}, "notes_on_the_results": {"notes": ["Every transition is moved up by 1.01 eV, which makes the least direct gap 2.79 eV, as in HSE06. That is also its band gap.", "The transition across r²SCAN+U+rVV10's least direct gap, at the zone-boundary point k = (0, 1, 0), is forbidden or nearly so: its Kane energy 2|p|²/m is under 0.01 eV. No transition at that point up to 3.0 eV higher has a mean Kane energy of 1 eV.", "Direct absorption that is under 1 per μm, but can still matter in a thick piece, begins at the least direct gap of 2.79 eV.", "Some polarisation reaches 1 per μm at 2.91 eV, but from 2.99 to 4.02 eV none does, and only at 4.77 eV do they all. The first polarisation lies along b and the last at 5° from c, 90° apart. In between, the strongest absorption falls back to 0.00 per μm, at 3.20 eV.", "Up to 10 eV, the mean ε₂, smoothed by 0.1 eV, has peaks of 1.3 at 5.5 eV, 1.3 at 6.0 eV, 2.1 at 7.0 eV and 2.9 at 8.5 eV.", "Sunlight (AM1.5G) offers 3.2 mA/cm² above the band gap of 2.79 eV, of which a film 500 nm thick on a mirror, with no reflection at its front, absorbs 0.5. With only the radiative loss of a perfect absorber with that gap, a film's efficiency would be 1.0%.", "A weaker band lies below the main absorption, and the onset at 1 per μm may be either's.", "The remaining notes are on the crystal's structure and ground state.", "The crystal's relaxation began in space group P312 with 9 atoms in the primitive cell, and didn't keep that symmetry.", "The magnetic order is undecided, since the lowest states are too close to rank with confidence."]}, "run_times": {"this_property": ["HSE06 single point with band energies (9 atoms, 3×3×3 k-mesh, bands at 5 k-points, spin-polarised): 45 s on 16 vCPUs (Intel Xeon).", "r²SCAN+U+rVV10 single point with independent-particle optics (9 atoms, 144 k-points, 36-point k-mesh for the optics, 99 bands, k·p interpolation between the k-points, spin-polarised): 58 s on 16 vCPUs (Intel Xeon).", "r²SCAN+U+rVV10 single point with independent-particle optics (9 atoms, 144 k-points, 1 k-point for the optics, 29 empty bands, spin-polarised): 85 s on 16 vCPUs (Intel Xeon).", "Together these used 50 vCPU-minutes."]}}